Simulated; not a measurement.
{"formula": "LiAg", "space_group": "Pm-3m", "property": "optical response and colour of a metal", "method": {"name": "r²SCAN", "program": "dft", "known_error": "In our tests on 21 metals, its reflectance near 633 nm missed the measured one by 4 percentage points in the median, but by 19 to 28 in copper, TiN and AuAl₂, and in an earlier test by 38 in VN."}, "notes": ["The spectrum is that of independent particles, without local fields or spin–orbit coupling. The free electrons' damping isn't calculated, but taken as 0.1 eV. The transitions between bands are smeared by 0.1 eV, and their lifetimes, which would smooth peaks and dips, are left out.", "A reflectance is a flat surface's at normal incidence, and the colour is that of its mirror reflection in daylight. They and ε are means over polarisations. The film is free-standing and has that mean ε, and the sunlight is AM1.5G. The sphere is far smaller than the wavelength, and a value for a range is a mean over photon energy.", "r²SCAN puts the filled d bands of Ag too high, so any transitions from them begin too low, in a true metal by some tenths of an eV.", "The lowest plasmon is taken as the first energy at which ε₁ rises through zero with an ε₂ under 2, or under 5 if that zero is sharp. The strongest peak of energy loss can lie far higher.", "The remaining notes are on the crystal's structure and ground state.", "A real form can lie above another if it is made at high pressure or temperature. DFT can also misrank two forms, as r²SCAN puts rutile above anatase, and hcp Co above bcc."], "structure": {"cell": {"a": 3.143}, "sites": [["Li", "1a", 0, 0, 0], ["Ag", "1b", 0.5, 0.5, 0.5]], "relaxed_in": "r²SCAN", "starting_structure": "a measured one from the Crystallography Open Database"}, "values": {"unscreened_plasma_energy_of_free_electrons_eV": 7.74, "lowest_plasmon_eV": 7.07, "interband_onset_eV": null, "reflectance_percent": {"450 nm": 87, "550 nm": 90, "633 nm": 90, "650 nm": 90}, "permittivity_at_633_nm": {"ε1": -21, "ε2": 5.1}, "interband_ε2": {"0.5 eV": 25, "0.75 eV": 25, "1 eV": 34, "1.25 eV": 27, "1.5 eV": 11, "2 eV": 4.0, "3 eV": 1.5, "5 eV": 2.8}, "plasmonic_quality_−ε1/ε2_at_633_nm": 4.0, "colour_CIELAB": {"L*": 96, "a*": -1, "b*": 2, "C*": 2}, "sunlight_absorbed_by_an_opaque_piece_percent": 11, "daylight_through_a_10_nm_film_percent": 43, "absorption_of_a_small_sphere_in_water_um2_per_um3": {"400 to 700 nm": 15, "700 to 1350 nm": 1.5}, "mean_interband_ε2_from_800_to_2500_nm": 25}, "ground_state": {"method": "r²SCAN", "program": "dft", "energy_above_hull_meV_per_atom": 11, "magnetic_order": "none"}, "notes_on_the_results": {"notes": ["With the transitions between bands, the lowest plasmon lies at 7.07 eV, where the mean ε₁ rises through zero and ε₂, with the free electrons' part, is 1.2.", "Up to 8 eV, the mean ε₂ of the transitions between bands has local peaks of 39 at 1.1 eV and 2.8 at 5.0 eV. It is already over 1 at 0.3 eV, the lowest energy that is looked at, so no onset is given. A clear window, in which it stays under 1 just above the plasmon, is looked for only where the plasmon lies under 5 eV.", "Between 0.5 and 5 eV, a small sphere of it in water absorbs with its most prominent peak at 3.57 eV, where its cross-section for each volume is 342 μm² per μm³ and ε is −3.4 + 1.1i. The sphere's plasmon needs ε₁ near −3.5 and a small ε₂.", "The remaining notes are on the crystal's structure and ground state.", "The crystal lies 11 meV per atom above another structure of this formula, one from Alexandria in space group I4_1/amd."]}, "run_times": {"this_property": ["r²SCAN single point with independent-particle optics (2 atoms, 2,048 k-points, 11 empty bands): 9 s on 4 vCPUs (Intel Xeon)."]}}